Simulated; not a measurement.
{"formula": "Ca2Mg3Zn3Ge3", "space_group": "P-62m", "property": "relaxed structure and formation energy", "method": {"name": "r²SCAN", "program": "dft", "known_error": "On alloys and other crystals with few anions or none in our tests, it missed measured formation enthalpies by 0.05 eV per atom and volumes by 1.5% on average. Its competing phases and elements may have used any of our builds. Put on one zero, their energies agreed within 0.13 meV per atom in nine of ten, but about one magnetic run in fifty ended in another state."}, "notes": ["A learned potential took the relaxation's first steps, and DFT finished it. No distortion of lower symmetry was looked for, except any that an order of spins or orbitals brings, so the crystal may be unstable against one.", "The hull is built from a list of measured and predicted phases of these elements, in the same method. Most of those were relaxed by a learned potential and then loosely by DFT, which in a few left the potential's cell as it was.", "The states at the Fermi level are averaged over about 0.1 eV.", "Our list of phases has no other structure of this formula, so none was compared."], "values": {"formation_energy_eV_per_atom": -0.451, "energy_above_hull_meV_per_atom": 19, "cohesive_energy_eV_per_atom": 2.76, "band_gap_eV": 0.0, "states_at_fermi_level_per_eV_per_atom": 0.22, "unenhanced_sommerfeld_coefficient_mJ_per_K2_per_mol_of_atoms": 0.52, "density_g_per_cm3": 4.18, "volume_Å3_per_atom": 20.46, "magnetic_order": "none", "dimensions_of_bonding": 3, "is_polar": false, "nearest_neighbours_Å": {"Zn–Ge": 2.54, "Mg–Ge": 2.68, "Ca–Ge": 3.24}, "neighbours": {"Ca": "6 Ge at 3.24 Å, 3 Zn at 3.33 Å and 6 Mg at 3.54 Å", "Mg": "3 Ge (2 at 2.68 and 1 at 2.70 Å), 4 Zn at 2.87 Å and 4 Ca at 3.54 Å", "Zn": "2 Ge at 2.54 Å, 2 Zn at 2.64 Å, 4 Mg at 2.87 Å and 2 Ca at 3.33 Å", "Ge": "2 Zn at 2.54 Å, 3 Mg (2 at 2.68 and 1 at 2.70 Å) and 4 Ca at 3.24 Å"}, "shortest_distances_of_other_pairs_Å": {"Mg–Mg": 3.85}, "lowest_mixture_of_other_formulas": [{"formula": "CaZnGe", "space_group": "P6_3/mmc", "share_of_atoms": 0.455, "formation_energy_eV_per_atom": -0.624, "structure_is_from": "the Materials Project"}, {"formula": "Mg2Ge", "space_group": "Fm-3m", "share_of_atoms": 0.273, "formation_energy_eV_per_atom": -0.351, "structure_is_from": "the Materials Project"}, {"formula": "MgZn2", "space_group": "P6_3/mmc", "share_of_atoms": 0.182, "formation_energy_eV_per_atom": -0.165, "structure_is_from": "the Materials Project"}, {"formula": "CaMgGe", "space_group": "Pnma", "share_of_atoms": 0.091, "formation_energy_eV_per_atom": -0.661, "structure_is_from": "the Materials Project"}], "energy_above_that_mixture_meV_per_atom": 19}, "structure": {"cell": {"a": 7.903, "c": 4.162}, "sites": [["Ca", "2c", "1/3", "2/3", 0], ["Mg", "3g", 0.2815, 0, 0.5], ["Zn", "3f", 0.807, 0, 0], ["Ge", "3g", 0.6228, 0, 0.5]], "relaxed_in": "r²SCAN", "before_relaxation": {"source": "a calculated one, made by putting other elements into a structure from the Materials Project or the Crystallography Open Database and relaxing it with the learned potential PET-OMat", "space_group": "P-62m", "cell": {"a": 7.965, "c": 4.208}, "sites": [["Ca", "2c", "1/3", "2/3", 0], ["Mg", "3g", 0.279, 0, 0.5], ["Zn", "3f", 0.8035, 0, 0], ["Ge", "3g", 0.6191, 0, 0.5]]}}, "notes_on_the_results": {"notes": ["The formation energy is relative to fcc Ca, hcp Mg, hcp Zn and diamond Ge.", "No moments survive from a start with parallel spins."]}, "run_times": {"relaxation_and_ground_state": ["r²SCAN single point, 4 runs (11 atoms): from 12 s (225 k-points, light settings) to 30 s (588 k-points) on 4 vCPUs (AMD EPYC), summing to 81 s.", "r²SCAN relaxation (11 atoms, 225 k-points, 4 steps): 10 s on 16 vCPUs (AMD EPYC).", "r²SCAN single point with band energies (11 atoms, 250 k-points, bands at 120 k-points): 19 s on 16 vCPUs (AMD EPYC).", "Together these used 13 vCPU-minutes."]}}